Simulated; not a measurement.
{"subject": "Segregation of Al in place of Ru to the coincidence interface of RuAl(110) with Ti(0001)", "series": ["Guests in place of Ru at the coincidence interface of RuAl(110) with Ti(0001), in which the guest changes", "Al in place of Ru at the interfaces of RuAl (CsCl type), in which the other material or the faces that meet changes"], "method": "Plane-wave PAW r²SCAN, at a cutoff of 450 eV, with no spin–orbit coupling, zero-point energy or entropy. The periodic cell has 192 sites and one guest for every 1.26 nm² of the interface, 9.9 Å from its images. Its size is fixed, and its second interface, whose atoms are held, is 12.8 Å away across the RuAl. The learned potential PET-MAD proposed forms at the interface from 85 starts. r²SCAN relaxed 12 of those forms, mostly the likeliest to be lowest. The perfect crystal, in a cell of 128 sites, was searched likewise. A guest beside a vacancy wasn't tried, and a large one may lie lower there. Nor was it tried on the sites of the Ti or inside that, where it may lie lower. Relaxations ran to 0.015 eV/Å, looser than the program's default, on 3 k-points with a Gaussian smearing of 0.25 eV. Each energy is a single point on 20 k-points, at a smearing of 0.15 eV, with a search for lower electronic states, extrapolated to no smearing. In those the program solves a few k-points and interpolates to the rest, which isn't its default, and the search's trials take a coarser mesh. The other cells' meshes are about as dense. The other methods are such single points on r²SCAN's lowest structures, scaled to their own volume of RuAl: PBEsol (360 eV, lengths × 0.9975) and RPBE (360 eV, lengths × 1.0131). Neighbours are an element's atoms up to 1.25 times as far as its nearest. A Bader charge is left out where the program warned that the basins are ill-defined. A segregation energy is a form's energy less that of the guest's lowest form in the perfect crystal, so a negative one means that the interface binds it. The perfect crystal's lowest form was also relaxed in r²SCAN in a cell of 432 sites. That changes its lowest energy by -0.13 eV in r²SCAN, and the segregation energies count from there. PBEsol and RPBE take r²SCAN's change. Whether the guest would dissolve or precipitate isn't tested.", "known_errors": "In our tests on 6 cases at interfaces, twice the area moved the lowest segregation energy by 0.04 eV on average (8% of the mean size, and at most 0.11 eV), and the change in the work of separation by 0.07 eV on average (8% of the mean size, and at most 0.18 eV). Harder searches on other potentials found a form over 0.05 eV lower, in the bulk or at the interface, in none of 20 random cases, and on the faces in 4 of 20. None of those tests had a compound wire or SiO2. ", "lab_check": "Too few measurements could be compared to pass or fail our segregation energies at interfaces. Against the only one, a loosely measured enthalpy at Al's interface with Al₂O₃, r²SCAN bound the guest too weakly, by 57% of the measured size.", "clean_interface": {"method": "r²SCAN", "surface_cells_of_wire_and_partner": [10, 18], "angle_between_their_shortest_lattice_vectors_deg": 5.3, "wire_strain_percent": 0, "partner_principal_strains_percent": [-2.2, -4.2], "wire_thickness_A": 12.8, "partner_thickness_A": 9.5, "wire_atoms_in_a_full_layer": 20, "wire_atoms_added_at_the_interface": 0, "wires_outer_layers": [{"atoms": 20, "spacing_from_the_partners_first_layer_A": 2.24}], "pairs_across_the_interface": {"Al-Ti": {"shortest_A": 2.73, "within_3.37_A": {"pairs_per_nm2": 25.4, "mean_A": 2.95}}, "Ru-Ti": {"shortest_A": 2.46, "within_3.67_A": {"pairs_per_nm2": 31.8, "mean_A": 2.91}}}, "work_of_separation_J_m2": 4.82, "work_of_parting_one_layer_within_the_wire_J_m2": 4.22, "found_by": "learned potentials' searches over translations and the number of the wire's formula units, with the lowest forms relaxed in r²SCAN. The orientation and termination were chosen, and the interface was kept sharp."}, "doubts": ["Some of these results are doubtful; see the notes after them."], "in_the_perfect_crystal": [{"form": "in place of Ru", "r²SCAN": {"site_without_the_guest": {"neighbours": "8 Al at a mean 2.58 Å and 6 Ru at a mean 2.98 Å", "Voronoi_volume_A3": 13.3}, "guest_to_neighbours_A": {"Al": [2.72, 2.72, 2.72, 2.72, 2.72, 2.72, 2.72, 2.72], "Ru": [2.88, 2.88, 2.88, 2.88, 2.88, 2.88]}, "guest_Voronoi_volume_A3": 14.4, "largest_move_of_the_host_A": 0.14, "guest_Bader_charge_e": 0.66}}], "at_the_interface": [{"form": "in place of Ru, 3.2 Å from the plane", "such_places_per_nm2": 0.79, "r²SCAN": {"site_without_the_guest": {"neighbours": "8 Al at a mean 2.57 Å and 6 Ru at a mean 3.01 Å", "Voronoi_volume_A3": 13.2}, "guest_to_neighbours_A": {"Al": [2.69, 2.7, 2.72, 2.73, 2.74, 2.74, 2.74, 2.75], "Ru": [2.8, 2.81, 2.81, 2.82, 3.03, 3.05]}, "guest_Voronoi_volume_A3": 14.4, "largest_move_of_the_host_A": 0.16, "guest_Bader_charge_e": 0.9, "segregation_energy_eV": 0.24}}, {"form": "in place of Ru, 3.2 Å from the plane", "such_places_per_nm2": 0.79, "r²SCAN": {"site_without_the_guest": {"neighbours": "8 Al at a mean 2.57 Å and 6 Ru at a mean 3.01 Å", "Voronoi_volume_A3": 13.2}, "guest_to_neighbours_A": {"Al": [2.67, 2.69, 2.7, 2.7, 2.74, 2.74, 2.74, 2.76], "Ru": [2.78, 2.8, 2.82, 2.83, 3.02, 3.13]}, "guest_Voronoi_volume_A3": 14.4, "largest_move_of_the_host_A": 0.16, "guest_Bader_charge_e": 0.92, "segregation_energy_eV": 0.26}}, {"form": "in place of Ru, 3.3 Å from the plane", "such_places_per_nm2": 0.79, "r²SCAN": {"site_without_the_guest": {"neighbours": "8 Al at a mean 2.57 Å and 6 Ru at a mean 3.02 Å", "Voronoi_volume_A3": 13.2}, "guest_to_neighbours_A": {"Al": [2.64, 2.67, 2.68, 2.69, 2.73, 2.74, 2.75, 2.78], "Ru": [2.74, 2.75, 2.82, 2.86, 3.04, 3.26]}, "guest_Voronoi_volume_A3": 14.3, "largest_move_of_the_host_A": 0.17, "guest_Bader_charge_e": 0.96, "segregation_energy_eV": 0.27}}, {"form": "in place of Ru, 3.2 Å from the plane", "such_places_per_nm2": 0.79, "r²SCAN": {"site_without_the_guest": {"neighbours": "8 Al at a mean 2.57 Å and 6 Ru at a mean 3.01 Å", "Voronoi_volume_A3": 13.2}, "guest_to_neighbours_A": {"Al": [2.67, 2.7, 2.71, 2.71, 2.73, 2.74, 2.74, 2.76], "Ru": [2.78, 2.8, 2.82, 2.82, 3.01, 3.15]}, "guest_Voronoi_volume_A3": 14.4, "largest_move_of_the_host_A": 0.17, "guest_Bader_charge_e": 0.92, "segregation_energy_eV": 0.29}}, {"form": "in place of Ru, 3.3 Å from the plane", "such_places_per_nm2": 0.79, "r²SCAN": {"site_without_the_guest": {"neighbours": "8 Al at a mean 2.57 Å and 6 Ru at a mean 3.04 Å", "Voronoi_volume_A3": 13.3}, "guest_to_neighbours_A": {"Al": [2.65, 2.65, 2.72, 2.72, 2.72, 2.73, 2.77, 2.77], "Ru": [2.7, 2.71, 2.84, 2.85, 3.32, 3.35]}, "guest_Voronoi_volume_A3": 14.4, "largest_move_of_the_host_A": 0.18, "guest_Bader_charge_e": 0.98, "segregation_energy_eV": 0.3}}, {"form": "in place of Ru, 3.3 Å from the plane", "such_places_per_nm2": 0.79, "r²SCAN": {"site_without_the_guest": {"neighbours": "8 Al at a mean 2.57 Å and 6 Ru at a mean 3.02 Å", "Voronoi_volume_A3": 13.2}, "guest_to_neighbours_A": {"Al": [2.66, 2.67, 2.7, 2.71, 2.73, 2.74, 2.74, 2.75], "Ru": [2.72, 2.73, 2.87, 2.88, 3.09, 3.26]}, "guest_Voronoi_volume_A3": 14.4, "largest_move_of_the_host_A": 0.17, "guest_Bader_charge_e": 0.94, "segregation_energy_eV": 0.3}}, {"form": "in place of Ru, 3.3 Å from the plane (the tightest site)", "such_places_per_nm2": 0.79, "r²SCAN": {"site_without_the_guest": {"neighbours": "8 Al at a mean 2.57 Å and 6 Ru at a mean 3.01 Å", "Voronoi_volume_A3": 13.1}, "guest_to_neighbours_A": {"Al": [2.64, 2.67, 2.68, 2.69, 2.73, 2.73, 2.75, 2.78], "Ru": [2.74, 2.74, 2.83, 2.86, 3.04, 3.25]}, "guest_Voronoi_volume_A3": 14.2, "largest_move_of_the_host_A": 0.17, "guest_Bader_charge_e": 0.97, "segregation_energy_eV": 0.32}}, {"form": "in place of Ru, 0.9 Å from the plane (the roomiest site)", "such_places_per_nm2": 0.79, "r²SCAN": {"site_without_the_guest": {"neighbours": "3 Ti at a mean 2.68 Å, 6 Al at a mean 2.65 Å and 4 Ru at a mean 3.08 Å", "Voronoi_volume_A3": 14.2}, "guest_to_neighbours_A": {"Al": [2.66, 2.69, 2.69, 2.7, 2.72, 2.73], "Ru": [2.82, 2.83, 2.86, 2.88], "Ti": [2.83, 2.88, 3.1]}, "guest_Voronoi_volume_A3": 15.0, "largest_move_of_the_host_A": 0.2, "segregation_energy_eV": 0.59}}], "lowest_form": {"segregation_energy_eV": {"r²SCAN": 0.24, "PBEsol": 0.18, "RPBE": 0.21}, "agreement": "The methods agree on the sign. In r²SCAN, PBEsol and RPBE the guest prefers the bulk. They span 0.06 eV, or 25% of the largest."}, "cohesion": {"method": "The cell is parted between its two materials by 13 Å of vacuum, with a dipole correction, and relaxed. The change in the work of separation is the guest's energy on the faces less that in its lowest form at the interface (Rice and Wang's measure), so a positive one strengthens it and a negative one embrittles it. This is ideal brittle parting, with no plasticity, and it matters only as far as the guest gathers there. r²SCAN relaxed 2 of the potential's forms on the faces. The two materials stay joined at the cell's second interface.", "lab_check": "This sort missed its lab check, of the sign of a guest's effect on adhesion. With the guest in the lowest form that counted on either face, r²SCAN (in some cases r²SCAN+rVV10) had the right sign in 12 of 13 cases where it lowers a measured adhesion, and in 6 of 11 where it raises one (3 of 11 before we found values on oxides' faces unsound, and stopped counting them). With the guest kept on the wire's face those were 9 of 13 and 9 of 11. Most of the measurements are loose, and a bare face can be far more reactive than a real one.", "doubts": ["Some of these results are doubtful; see the notes after them."], "with_the_guest_on_the_face_of_the_wire": {"form": "in place of Ru, in the outermost plane of the face of RuAl", "r²SCAN": {"site_without_the_guest": {"neighbours": "6 Al at a mean 2.58 Å and 4 Ru at a mean 2.98 Å"}, "guest_to_neighbours_A": {"Al": [2.73, 2.74, 2.74, 2.74, 2.75, 2.75], "Ru": [2.79, 2.8, 2.99, 2.99]}, "largest_move_of_the_host_A": 0.19, "guest_Bader_charge_e": 0.59, "change_in_work_function_eV": -0.02, "segregation_energy_eV": -1.03}, "change_in_work_of_separation_eV_per_guest": {"r²SCAN": -1.27, "PBEsol": -1.33, "RPBE": -1.17}, "at_this_coverage": {"r²SCAN": {"J_m2": -0.16, "percent_of_the_clean_work": -3.4}}, "agreement": "The methods agree on the sign. In r²SCAN, PBEsol and RPBE it lowers the work of this parting, which may not be the easiest. They span 0.16 eV, or 12% of the largest."}, "with_the_guest_on_the_face_of_the_other_material": "No form there counted, so there's no value, though that parting may be the easier one.", "notes_on_the_results": {"doubts": ["In r²SCAN, PBEsol and RPBE, on the faces, the cell without the guest is magnetic, and the guest can change its moments.", "The clean RuAl parts more easily within itself, so this isn't where the joint would break, and its own atoms may also gain by staying on the other face."]}}, "structure": {"about": "The lowest form at the interface, relaxed in r²SCAN, in Å, from the guest outwards. The interface is normal to z.", "cell": [[8.948, 4.218, 0.0], [-2.983, 12.655, 0.0], [-0.149, -0.954, 22.234]], "atoms": "Al 0.00 0.00 0.00; Al 1.58 0.00 -2.18; Al -1.58 0.00 -2.18; Al -1.55 2.23 0.08; Al 1.55 -2.24 0.07; Al 1.52 -0.02 2.28; Al -1.52 0.02 2.28; Al 1.60 2.23 0.06; Al -1.59 -2.24 0.05; Ru 0.01 2.02 -1.94; Ru -0.01 -2.03 -1.95; Ru -2.81 0.01 0.11; Ru 2.82 -0.02 0.11; Ru -0.04 -2.09 2.20; Ru 0.05 2.09 2.21; Ru 0.00 -0.01 -4.16; Ru -2.98 2.11 -2.02; Ru 2.98 -2.12 -2.02; Ru 3.00 2.11 -2.03; Ru -2.99 -2.11 -2.04; Ru 0.04 4.23 0.05; Ru -0.03 -4.24 0.05; Ru -3.00 -2.13 2.26; Ru 3.01 2.13 2.27; Ru -2.92 2.19 2.34; Ru 2.94 -2.19 2.33; Ti 0.00 -0.01 4.63; Al -1.47 2.11 -4.11; Al -4.38 0.01 2.11; Al 4.38 -0.02 2.10; Al 1.47 -2.12 -4.12; Al 1.50 2.10 -4.12; Al -1.49 -2.11 -4.14; Al -1.42 4.22 2.03; Al -4.45 0.00 -2.06; Al 4.45 -0.01 -2.06; Al -1.48 4.21 -2.07; Al 1.42 -4.24 2.03; Al -4.43 2.13 0.10; Al 1.48 -4.21 -2.06; Al 4.44 -2.14 0.10; Al 1.51 4.21 -2.07; Al -1.51 -4.22 -2.06; Al 1.57 4.21 2.05; Al -1.56 -4.22 2.05; Al -4.47 -2.11 0.05; Ti 1.27 -2.44 4.28; Ti -1.59 -2.26 4.29; Ti 1.58 2.27 4.29; Ti -1.28 2.43 4.31; Ru 3.01 -0.01 -4.20; Ru -3.01 0.00 -4.21; Ru -3.00 4.26 0.05; Ru 3.00 -4.27 0.06; Ru 3.07 4.26 0.07; Ru -3.07 -4.26 0.07; Ti 2.93 -0.19 4.62; Ti -2.91 0.19 4.64; Ru -0.01 -4.22 -4.16; Ru 0.01 4.21 -4.17; Al 1.48 -0.01 -6.25; Al -1.47 0.00 -6.26; Al 4.47 -2.12 -4.12; Al -4.48 2.11 -4.12; Al 4.48 2.10 -4.15; Al -4.48 4.22 -2.08; Al -4.47 4.22 2.09; Al 4.48 -4.23 -2.07; Al -1.49 6.32 0.09; Al 1.53 6.31 0.10; Al -1.52 -6.32 0.10; Al 4.47 -4.24 2.09; Ti -4.48 -2.10 4.32; Ru 0.02 2.12 -6.24; Ti -0.38 -4.86 4.45; Ti 0.38 4.90 4.44; Ru -0.01 -2.13 -6.27; Ru -2.97 4.21 -4.17; Ru 0.01 6.32 -2.02; Ru -2.98 -4.23 -4.16; Ru 2.98 4.22 -4.17; Ru 2.97 -4.23 -4.17; Ru 0.00 -6.33 -2.02; Ti 4.10 -2.69 4.50; Ti -4.08 2.70 4.52; Ru 0.02 6.29 2.38; Ru -0.02 -6.33 2.39; Ti 0.19 1.66 6.77; Ti 1.40 -0.94 6.86; Ti -1.47 -0.71 6.89; Ti -3.15 -4.59 4.47; Ti -2.37 5.09 4.43; Ti 2.38 -5.07 4.44; Ti 3.16 4.64 4.49; Ru -2.96 2.11 -6.23; Ru 2.96 -2.12 -6.25; Ru 3.00 2.11 -6.27; Ru -2.98 -2.11 -6.29; Ru 2.99 6.33 -2.02; Ru -2.99 -6.34 -2.02; Ru -5.96 4.22 0.06; Ru 3.03 6.31 2.41; Ru -3.02 -6.32 2.42; Ti -0.26 -3.23 6.68; Ti 3.00 1.45 6.76; Ti -2.61 1.86 6.82; Al -1.49 6.32 -4.12; Al 1.49 6.32 -4.12; Al -1.50 -6.34 -4.12; Al 4.48 0.00 -6.27; Al -1.50 -4.22 -6.27; Al -1.48 4.22 -6.29; Al 1.48 -4.23 -6.29; Al 1.50 4.22 -6.30; Al -4.48 0.00 -6.30; Ti -3.10 -3.00 6.72; Ti 2.53 -3.48 6.73; Ti -0.99 4.16 6.78; Ti 1.81 3.96 6.80; Ti -4.33 -0.48 6.86; Ti 4.26 -1.14 6.86; Ru 0.02 0.00 -8.46; Al -1.43 2.10 -8.23; Al 1.54 2.11 -8.27; Al 1.45 -2.12 -8.29; Al -1.50 -2.12 -8.33; Ti -2.09 -7.21 4.53; Al -4.47 4.22 -6.29; Ti 2.13 7.21 4.55; Al 4.45 -4.23 -6.29; Ru 0.00 -6.33 -6.24; Ru 0.00 6.32 -6.26; Ru 2.97 -0.01 -8.46; Ti -3.78 4.41 6.83; Ti -5.44 2.06 6.85; Ru -2.94 0.03 -8.49; Ti 0.88 -5.89 6.76; Ti -1.92 -5.60 6.83; Ti -0.01 -0.04 9.33; Ru -3.00 -6.34 -6.23; Ru 2.98 6.33 -6.25; Ti 5.35 -3.77 6.81; Ti 0.68 6.53 6.81; Ru -0.04 -4.27 -8.55; Al 4.41 -2.10 -8.24; Al -4.41 2.11 -8.23; Ru 0.02 4.21 -8.61; Ti 1.60 2.32 9.20; Ti -1.65 -2.34 9.19; Ti 1.20 -2.56 9.20; Ti -1.19 2.56 9.23; Al 4.49 2.12 -8.32; Ti 2.83 -0.27 9.32; Ti -2.84 0.20 9.34; Ru 2.98 8.43 -4.18; Ru -3.02 -4.25 -8.48; Ru -2.97 4.22 -8.57; Ru 2.96 -4.22 -8.59; Ru 3.02 4.26 -8.57; Ti -0.49 -4.90 9.22; Ti 4.02 -2.79 9.25; Ti -4.51 -2.12 9.20; Ti -3.98 2.83 9.27; Al -1.55 -6.32 -8.22; Ti 0.48 4.95 9.23; Al -1.51 6.33 -8.27; Al 1.50 6.34 -8.28; Ti -1.38 0.17 -10.49; Ti 1.51 0.00 -10.48; Ti 2.32 -5.10 9.19; Ti -2.31 5.21 9.21; Ti -3.30 -4.69 9.28; Ti 3.29 4.68 9.29; Ti 0.20 2.51 -10.66; Ti -0.08 -2.30 -10.77; Ti -2.58 2.74 -10.62; Ti 2.80 -2.52 -10.69; Ti 4.40 -0.16 -10.49; Ti -2.98 -2.09 -10.78; Ti -4.25 0.38 -10.56; Ti 3.06 2.31 -10.74; Ti -1.69 -4.55 -10.55; Ti 1.12 -4.79 -10.71; Ti 1.89 4.84 -10.70; Ti -0.86 5.13 -10.70; Ti -2.12 -7.21 9.25; Ti 2.18 7.31 9.23; Ti -5.34 3.01 -10.65; Ti 5.62 -2.74 -10.62; Ru 2.97 8.46 -8.57; Ti -3.57 5.46 -10.62; Ti 0.88 7.58 -10.74"}, "notes_on_the_results": {"doubts": ["Some forms at the interface were set aside, since their host stayed below the clean cell's energy without the guest. So that cell isn't its own lowest form.", "A form at the interface that relaxed about 0.2 eV lower isn't counted, since in it the host took a lower form of its own, whose gain isn't in that figure."]}, "run_times": ["relaxations with the learned potential PET-MAD, which propose the guest's sites, 3 runs (128 to 192 atoms): 51 to 357 s each on 16 vCPUs (AMD EPYC, Intel Xeon).", "r²SCAN relaxation, 18 runs (128 to 192 atoms): 70 to 836 s each on 8 vCPUs (AMD EPYC, Intel Xeon).", "r²SCAN single point, with a search for lower electronic states, in the DFT code, 9 runs (128 to 192 atoms): 162 to 1,913 s each on 16 vCPUs (AMD EPYC, Intel Xeon).", "r²SCAN single point, with a search for lower electronic states, in the DFT code, 4 runs (128 to 192 atoms): 28 to 59 s each on one H200.", "PBEsol stresses of the perfect crystal, for its lattice, in the DFT code (2 atoms): 5 s on 16 vCPUs (AMD EPYC).", "PBEsol single point, with a search for lower electronic states, in the DFT code, 5 runs (128 to 192 atoms): 17 to 47 s each on one H200.", "RPBE stresses of the perfect crystal, for its lattice, in the DFT code (2 atoms): 5 s on 16 vCPUs (AMD EPYC).", "RPBE single point, with a search for lower electronic states, in the DFT code, 4 runs (128 to 192 atoms): 17 to 33 s each on one H200.", "RPBE single point, with a search for lower electronic states, in the DFT code, 3 runs (128 to 192 atoms): 21 to 35 s each on one H100.", "r²SCAN relaxation (192 atoms): 27 s on one H200.", "r²SCAN relaxation, in which at least one calculation stopped for want of memory: 3,064 s on 16 vCPUs (Intel Xeon).", "r²SCAN relaxation (192 atoms): 667 s on 32 vCPUs (AMD EPYC).", "r²SCAN relaxation, 2 runs (192 atoms): 969 to 1,373 s each on 16 vCPUs (AMD EPYC).", "r²SCAN single point, with a search for lower electronic states, in the DFT code, 5 runs (128 to 432 atoms): 33 to 202 s each on one H100.", "PBEsol single point, with a search for lower electronic states, in the DFT code, 2 runs (192 atoms): 43 s each on one H100.", "r²SCAN relaxation (432 atoms): 12 s on one H100."]}